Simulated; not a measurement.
{"formula": "RbPO3", "space_group": "P2_1/c", "property": "band gap", "method": {"name": "HSE06, without phonons or spin–orbit coupling, but for the values that name the coupling", "program": "dft"}, "notes": ["Coordinates of k are in the reciprocal axes of the conventional cell."], "structure": {"cell": {"a": 11.875, "b": 4.617, "c": 14.586, "beta": 116.24}, "sites": [["Rb", "4e", 0.0677, 0.2112, 0.3657], ["Rb", "4e", 0.3986, 0.7417, 0.0714], ["P", "4e", 0.2175, 0.1904, 0.1688], ["P", "4e", 0.3075, 0.6884, 0.309], ["O", "4e", 0.0897, 0.214, 0.1629], ["O", "4e", 0.2022, 0.7079, 0.3379], ["O", "4e", 0.2403, 0.2429, 0.5787], ["O", "4e", 0.274, 0.6315, 0.7047], ["O", "4e", 0.317, 0.1308, 0.7675], ["O", "4e", 0.437, 0.7416, 0.8865]], "relaxed_in": "r²SCAN", "starting_structure": "a calculated one from the Materials Project"}, "values": {"band_gap_eV": 6.8, "gap_type": "indirect, but nearly direct", "valence_top_at": "zone-boundary point k = (0.5, 0, 0)", "conduction_bottom_at": "Γ", "least_direct_gap_eV": 6.83, "least_direct_gap_at": "Γ", "band_gap_with_spin_orbit_eV": 6.8}, "ground_state": {"method": "r²SCAN", "program": "dft", "energy_above_hull_meV_per_atom": 0, "band_gap_eV": 5.7, "magnetic_order": "none"}, "notes_on_the_results": {"notes": ["At their nearest, the two edges' k-points lie 0.29 Å⁻¹ apart.", "Spin–orbit coupling doesn't change the gap in r²SCAN on this structure, and so is taken not to change HSE06's."], "on_the_method": {"known_error": "In our tests on 19 crystals other than halides to which it gave over 6 eV, HSE06 missed the measured gap, mostly an edge of absorption, by 0.65 eV on average, and was usually too narrow."}}, "run_times": {"this_property": ["HSE06 single point with band energies (40 atoms, 12 k-points, bands at 6 k-points): 39 s on 32 vCPUs (AMD EPYC).", "r²SCAN+SOC single point with band energies (40 atoms, 16 k-points, with a search for the band edges over many further k-points): 34 s on 16 vCPUs (AMD EPYC).", "Together these used 30 vCPU-minutes.", "Of these, the runs added for a study of the band edges with spin–orbit coupling (methods run: r²SCAN+SOC) used 9.1 vCPU-minutes.", "A calculation may also rest on runs that weren't added for it."]}}